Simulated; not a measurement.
{"formula": "Li2HfO3", "space_group": "C2/c", "property": "point defect", "of": {"defect": "interstitial O"}, "method": {"name": "r²SCAN supercell at one k-point, searched from several starting structures in PBEsol, relaxed in VASP, given its energies by single points in our DFT code, corrected for its size, and set against HSE06's band edges", "program": "VASP 6.6.1 for the supercells' structures, with our DFT code for their energies, our DFT code for the band edges and the permittivity, and pydefect 0.10.1 for the correction", "known_error": "This sort of defect wasn't checked systematically, but donors' levels deeper than 0.1 eV were 0.4 eV from measured ones on average, and anion vacancies' 0.6 eV, and localised holes were up to 0.8 eV too deep; formation energies were 0.5 eV off for Schottky and Frenkel pairs, nearly all in halides, and a like calculation of neutral oxygen vacancies was 0.8 eV off. All those tests but the oxygen vacancies' had VASP's energies for the supercells, and not our DFT code's. The cells weren't relaxed again in our DFT code, which would usually change the energies only slightly. A capture's relaxation and emission peak are more sensitive to that."}, "notes": ["Charges from +2 to −2 were calculated, in a supercell of 96 atoms whose images lie 10.7 Å apart. There, at one mean-value k-point, away from Γ, VASP relaxed 16 defect structures with PBEsol, and then, with r²SCAN, the best at each charge that the defect held. A relaxation stops, often at its first step in the second functional, once it is predicted to gain under 4 meV more in the first or 8 meV in the second, and that gain is counted. One that runs out of steps may have up to 50 meV left. The size correction (after Kumagai and Oba) uses a static permittivity of 19 to 47 by axis.", "The remaining notes are on the crystal's structure and ground state.", "The gap in r²SCAN is typically 20 to 30% too narrow, by our tests."], "caution": "Some of these results are doubtful; see the notes after them.", "structure": {"cell": {"a": 5.363, "b": 8.967, "c": 5.359, "beta": 112.29}, "sites": [["Li", "4e", 0, 0.2407, 0.25], ["Li", "4e", 0, 0.9249, 0.25], ["Hf", "4e", 0, 0.5913, 0.25], ["O", "4c", 0.25, 0.25, 0], ["O", "8f", 0.2298, 0.4243, 0.5135]], "relaxed_in": "r²SCAN", "starting_structure": "a calculated one from the Materials Cloud three-dimensional crystals database, as copied in the data set Massive Atomic Diversity"}, "values": {"host_band_gap_eV": 6.02, "stable_charges": [2, 1, 0, -1, -2], "transition_levels": [{"charges": "+2/+1", "above_valence_band_eV": 0.34, "below_conduction_band_eV": 5.68}, {"charges": "+1/0", "above_valence_band_eV": 0.7, "below_conduction_band_eV": 5.32}, {"charges": "0/-1", "above_valence_band_eV": null, "below_conduction_band_eV": null}, {"charges": "-1/-2", "above_valence_band_eV": 3.31, "below_conduction_band_eV": 2.7, "kind": "hole localised at the defect"}], "formation_energy_with_fermi_level_at_valence_band_top_eV": {"+2": 1.23, "+1": 1.57, "0": 2.26, "-1": 5.2, "-2": 8.52}, "formation_energy_with_fermi_level_in_mid_gap_eV": 2.19, "growth_for_these_energies": {"favours_the_defect": "most", "chemical_potentials_from_elements_at_0_K_eV": {"O": -1.1}, "in_equilibrium_with": ["O₂ gas at 1000 K and 1 bar"]}, "opposite_growth": {"chemical_potentials_from_elements_at_0_K_eV": {"O": -5.91}, "in_equilibrium_with": ["elemental Hf", "solid Li₆Hf₂O₇ from the Materials Project"], "adds_to_formation_energy_eV": 4.81}, "unpaired_electrons": {"+2": 0, "+1": 1, "0": 0, "-1": 1, "-2": 0}, "capture_of_a_carrier": {"charge_before": -1, "captures": "electron", "zero_phonon_line_eV": 2.7, "relaxation_energy_eV": 1.76, "mean_phonon_energy_meV": 68, "huang_rhys_factor": null, "classical_barrier_to_nonradiative_capture_eV": 0.13, "emission_peak_if_radiative_eV": 0.94, "emission_width_at_300_K_eV": 0.88}}, "ground_state": {"method": "r²SCAN", "program": "our DFT code", "energy_above_hull_meV_per_atom": 0, "magnetic_order": "none"}, "notes_on_the_results": {"notes": ["Aligned by the mean electrostatic potential, HSE06's valence-band top lies 0.75 eV below r²SCAN's, and its conduction-band bottom 0.30 eV above r²SCAN's, whose gap is 4.97 eV with the supercell's settings. These values leave out spin–orbit coupling, which narrows the ground state's gap by 0.02 eV. Unless it is said below, a deep level stays put while those edges move, so its depth changes by that edge's shift.", "The formation energies and levels are from single points in our DFT code with r²SCAN, at the same k-point, on the structures that VASP relaxed: the perfect cell's and the defect's at charges of +2, +1, 0, −1 and −2, and also as the trapped hole distorts it. The elements' energies are our DFT code's too, as the chemical potentials are. The structures, the spins, the orbitals that decide which states count and the relaxation that follows a capture are VASP's. So are r²SCAN's own gap and band edges above, and the energy by which the perfect crystal traps a carrier, which therefore compares only roughly with the energies here.", "The level (0/−1) isn't settled, since if the localised hole comes out too deep, it comes out too near the valence band. The crossing (0/−2) doesn't depend on that, and lies 3.13 eV above the valence-band top. At the level (−1/−2) the hole is localised on a pair of O that were 2.30 Å apart. Its energy is taken from the orbital that it empties, in the distorted cell with that orbital filled, since r²SCAN would spread it out, and moves with the valence-band top from r²SCAN to HSE06.", "At a charge of −2, it has 2 Li at 1.87 Å and 3 Hf at 2.09 to 2.42 Å, and one O atom has moved 1.0 Å away from it. At a charge of 0, it has 1 O at 1.52 Å, and one O atom has moved 0.8 Å away from it. At a charge of +1, with one unpaired electron and 52% of the atoms' spin on two O, it has 1 O at 1.41 Å, and one O atom has moved 0.7 Å away from it. At a charge of +2, it has 1 O at 1.37 Å. At a charge of −1 the defect has the localised hole. It is shared by two O, which close from 2.30 to 2.00 Å and hold 41% and 38% of its orbital.", "From its element at 0 K, whatever else that would form, it costs 1.10 eV less.", "At a charge of −1 the defect can capture an electron from the conduction-band bottom, which frees 2.70 eV. The atoms then move, by 5.6 amu^½ Å in mass-weighted distance, and give 1.76 eV to phonons, so the emission peaks at 0.94 eV. Of that relaxation, 0.44 eV is the correction for the cell's size, mostly for the ions' polarisation beyond it. The motion and its forces are only those within the cell. By the forces that set off that motion, the phonons' mean energy is 68 meV, and so the Huang–Rhys factor is 26. That makes the band 0.81 eV wide at half its height in the cold, and 0.88 eV at 300 K. The two states' parabolas cross 0.13 eV up, which is the classical barrier to capture without light. Any error in HSE06's gap passes into these energies. Stiff modes rule the phonons' mean energy, and far softer ones the atoms' motion, so that Huang–Rhys factor can't be trusted. The electron is taken from its band's edge, though by this method it first traps itself in this crystal, by 0.32 eV, which would lower the zero-phonon line by as much. In our tests in GaN, this method's emission peaks were 0.15 to 0.9 eV too low.", "By this method a hole also traps itself in the perfect crystal, by 0.77 eV, so no more than the rest of its depth binds it to the defect.", "These numbers aren't settled, and are only for information. Counted from the valence-band top, the runs put the level (0/−1) at 2.94 eV.", "O₂ is taken as no richer than at 1000 K and 1 bar, and all else is at 0 K. With the Fermi level less than 1.76 eV below the conduction-band bottom its energy is below zero, so it would form until it had pushed the Fermi level back.", "The level (+2/+1) lies inside r²SCAN's own valence band, and would leave the gap if it moved with that edge to HSE06's. The level (+1/0) lies inside r²SCAN's own valence band, and would leave the gap if it moved with that edge to HSE06's. By this method, the last hole at a charge of +2 and +1 is bound hardly more deeply, if at all, than one that traps itself in the perfect crystal, which gains 0.77 eV with its self-interaction avoided. So it may belong or pass to the host, and those charges may not be stable. The charge −1 is stable by only 0.19 eV, which is within this method's error, so it may not be stable at all. Each charge's spin was chosen at a k-point that splits degenerate levels, and in PBEsol unless another came close there, so a higher one may be the true one. Only its likeliest places were calculated, so a lower one may have been missed. Only the nearest neighbours are listed, so longer bonds may be left out. HSE06 often makes so wide a gap too narrow, by a few tenths of an eV or, in the widest, by over 2 eV, so levels may lie further from one edge or both than is given, and one just inside the true gap may be missed. The edges' error also passes into the formation energies of charged states, and of those with a shallow or localised carrier."]}, "run_times": {"this_property": ["Our DFT code, r²SCAN single point, 8 runs: from 6 s (12 atoms, 84 k-points) to 2.9 min (97 atoms, 1 k-point, spin-polarised, charged cell) on 4 vCPUs (Intel Xeon), summing to 11 min.", "Our DFT code, HSE06 single point with band energies (12 atoms, 60 k-points, bands at 3 k-points): 42 s on 16 vCPUs (Intel Xeon).", "Our DFT code, r²SCAN single point with band energies (12 atoms, 180 k-points, bands at 4 k-points): 26 s on 4 vCPUs (Intel Xeon 6975P-C).", "Our DFT code, r²SCAN DFPT Γ-point phonons, permittivity and Born charges with their ground state (12 atoms, 84 k-points, further k-points of its own for the field's response): 33 s on 4 vCPUs (AMD EPYC 9R45).", "pydefect, finite-size charge corrections, 23 runs: 2 to 5 s each on 4 vCPUs, summing to 69 s.", "Our DFT code, r²SCAN single point with band energies (12 atoms, 180 k-points, bands at 18 k-points): 27 s on 4 vCPUs (Intel Xeon).", "Its runs, timed or not, include those on the perfect crystal, and any on an element, but not those behind its hull of competing phases."]}}